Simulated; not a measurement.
{"formula": "SrCa2Zn2Ga2", "space_group": "R-3m", "property": "orbital make-up of the electronic states", "method": {"name": "r²SCAN, with Löwdin's projections of the states", "program": "our DFT code", "known_error": "In our tests on 61 crystals, our DFT code and VASP agreed within 0.05 eV on a centre and 1 point on a share nine times in ten, but another choice of orbitals often changes a share by 10 to 60% of itself, and typically moves a centre by 0.1 eV, or by 0.3 for an early metal's d and 0.7 for a metal's p."}, "notes": ["Our DFT code projects the states on free atoms' orbitals, made orthogonal by Löwdin's method, and our own script averages over energy, so counts and shares are approximate.", "A shell's centre is the mean energy of the middle 80% of its filled states, over all its element's atoms, and its marks are the means around their 10% and 90% points. Its count includes its share of the bonds, so a formally empty shell has one too.", "In our tests against measurement (in arXiv:1505.05245 and arXiv:2007.11150), r²SCAN put the d states of Zn and Cd 1.6 to 3.2 eV too high.", "Energies are from the Fermi level, and states are counted down to −17 eV. A shell may have gaps between its marks, so its centre is a mean and needn't be a level. Weight in a distant band can pull a mark far out, and the centre too.", "Densities of states are of both spins, and are converged to about 5%, except beside narrow peaks and in dips. Those at the Fermi level are averaged over about 0.1 eV, so beside a steep edge they take in its tail.", "The rest of the states lies in shells that aren't named, such as most elements' outer s, or in no orbital, as between the atoms. Most metals' empty p shells aren't projected on, so their neighbours' counts and shares take in part of that weight.", "The empty d shells of Sr and Ca are projected on for the shares, and not for the counts.", "The d shells of Sr and Ca are wide enough to take in part of the neighbours' states, so their weight at the Fermi level can be too high."], "values": {"filled_shells": {"Zn 3d": {"electrons_per_atom": 10.0, "centre_eV": -7.3, "lower_mark_eV": -7.5, "upper_mark_eV": -7.1}, "Ga 4s": {"electrons_per_atom": 1.6, "centre_eV": -6.09, "lower_mark_eV": -7.8, "upper_mark_eV": -2.7}, "Ga 4p": {"electrons_per_atom": 3.7, "centre_eV": -1.57, "lower_mark_eV": -4.4, "upper_mark_eV": -0.4}}, "states_at_the_fermi_level_per_eV_per_atom": 0.37, "mean_states_per_eV_per_atom_in_ranges_from_the_fermi_level": {"−1.5 to 0 eV": 0.57, "−0.3 to 0 eV": 0.35, "0 to 0.3 eV": 0.32, "0 to 1.5 eV": 0.42}, "shares_at_the_fermi_level_percent": {"Ca 3d": 36, "Ga 4p": 33, "Sr 4d": 15, "Zn 3d": 1, "Ga 4s": 1, "the rest": 15}, "states_at_the_fermi_level_per_eV_per_atom_of_its_element": {"Sr 4d": 0.38, "Ca 3d": 0.47, "Zn 3d": 0.01, "Ga 4s": 0.008, "Ga 4p": 0.43}}, "structure": {"cell": {"a": 4.529, "c": 30.223}, "sites": [["Sr", "3a", 0, 0, 0], ["Ca", "6c", 0, 0, 0.1256], ["Zn", "6c", 0, 0, 0.4068], ["Ga", "6c", 0, 0, 0.257]], "relaxed_in": "r²SCAN", "starting_structure": "a calculated one from the Alexandria database"}, "ground_state": {"method": "r²SCAN", "program": "our DFT code", "energy_above_hull_meV_per_atom": 20, "magnetic_order": "none"}, "notes_on_the_results": {"notes": ["Within 1.5 eV of the Fermi level the density of states, per eV and atom and averaged over about 0.1 eV, is highest (0.87) at −0.50 eV. It stays above half of that from −1.33 to −0.28 eV. Within 1.5 eV of the Fermi level it is lowest (0.17) at +0.55 eV."]}, "run_times": {"this_property": ["Our DFT code, r²SCAN single point with density of states, 2 runs (7 atoms, 9×9×9 k-mesh, 17×17×17 k-mesh for the density of states): 22 to 28 s each on 16 vCPUs (AMD EPYC).", "Of these, the runs added for the analysis of the shells (methods run: r²SCAN) used 5.9 vCPU-minutes.", "Of these, the runs added for the analysis of the Fermi level (methods run: r²SCAN) used 7.5 vCPU-minutes.", "A calculation may also rest on runs that weren't added for it."]}}